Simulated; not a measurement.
{"formula": "HfZr2C2", "space_group": "Immm", "property": "plasma frequency and Fermi velocity", "method": {"name": "r²SCAN", "program": "The DFT code and BoltzTraP2 26.3.1", "known_error": "In our tests on 28 metals, its plasma frequencies missed the measured ones by 13% in the median and were mostly too high, most of all in the magnets Fe and FeSn, at 1.7 and 2.6 times the measured."}, "notes": ["BoltzTraP2 interpolated the bands from 1173 irreducible k-points. The sums over the Fermi surface are at 300 K, without spin–orbit coupling. The plasma frequency is Drude's, unscreened. All electrons are taken to have one mean free path λ, which isn't calculated. Correlations that make electrons heavier are left out."], "structure": {"cell": {"a": 3.319, "b": 4.698, "c": 9.901}, "sites": [["Hf", "2a", 0, 0, 0], ["Zr", "4i", 0, 0, 0.3216], ["C", "4j", 0.5, 0, 0.1648]], "relaxed_in": "r²SCAN", "starting_structure": "a calculated one from the Alexandria database"}, "values": {"plasma_frequency_eV": 4.06, "rms_fermi_velocity_1e5_m_per_s": 4.7, "resistivity_times_mean_free_path_1e-16_ohm_m2": 15.4, "lowest_plasma_frequency_eV": 3.07, "highest_plasma_frequency_eV": 4.68, "resistivity_times_mean_free_path_along_best_axis_1e-16_ohm_m2": 12.7, "resistivity_times_mean_free_path_along_worst_axis_1e-16_ohm_m2": 21.5}, "ground_state": {"method": "r²SCAN", "program": "dft", "energy_above_hull_meV_per_atom": 70, "magnetic_order": "none"}, "notes_on_the_results": {"notes": ["The plasma frequency is 4.68 eV along c, 4.24 along a and 3.07 along b, with a root mean square of 4.06. On their own k-mesh, these sums have 0.44 states per eV and atom at the Fermi level.", "The resistivity times λ is 12.7 × 10⁻¹⁶ Ω m² along c, 14.4 along a and 21.5 along b, with a harmonic mean of 15.4."]}, "run_times": {"this_property": ["r²SCAN single point with band energies, 4 runs (5 atoms, 560 k-points): from 11 s (bands at 159 k-points) to 27 s (bands at 320 k-points) on 4 vCPUs (AMD EPYC), summing to 68 s.", "r²SCAN single point with band energies (5 atoms, 560 k-points, bands at 1,173 k-points): 11 s on 16 vCPUs (AMD EPYC).", "BoltzTraP2, band interpolation and Boltzmann transport, 3 runs (5 atoms, 3 bands): from 6 s (159 irreducible k-points) to 11 s (1,173 irreducible k-points) on 4 vCPUs (AMD EPYC), summing to 24 s.", "Together these used 9.1 vCPU-minutes."]}}